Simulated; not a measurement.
{"formula": "Sc2HfAl3", "space_group": "Imma", "property": "relaxed structure and formation energy", "method": {"name": "r²SCAN", "program": "dft", "known_error": "On alloys and other crystals with few anions or none in our tests, it missed measured formation enthalpies by 0.05 eV per atom and volumes by 1.5% on average. Its competing phases and elements may have used any of our builds. Put on one zero, their energies agreed within 0.13 meV per atom in nine of ten, but about one magnetic run in fifty ended in another state."}, "notes": ["A learned potential took the relaxation's first steps, and DFT finished it. No distortion of lower symmetry was looked for, except any that an order of spins or orbitals brings, so the crystal may be unstable against one.", "The values with spin–orbit coupling rest on a further run, with no atom moved and the spins started along c. All the others leave it out.", "The hull is built from a list of measured and predicted phases of these elements, in the same method. Most of those were relaxed by a learned potential and then loosely by DFT, which in a few left the potential's cell as it was.", "In our tests the cohesive energies of 22 transition metals missed by 0.4 eV per atom on average, and a compound carries its elements' errors in proportion.", "The states at the Fermi level are averaged over about 0.1 eV.", "A label such as Sc1 counts that element's sites, in the structure's order.", "The formation energy is relative to hcp Sc (ferromagnetic in r²SCAN, unlike the real metal; the moments lower that metal by about 40 meV per Sc atom), hcp Hf and fcc Al.", "Our list of phases has no other structure of this formula, so none was compared."], "caution": "Some of these results are doubtful; see the notes after them.", "structure": {"cell": {"a": 4.272, "b": 8.349, "c": 12.806}, "sites": [["Sc", "4e", 0, 0.25, 0.1668], ["Sc", "4e", 0, 0.25, 0.4988], ["Hf", "4e", 0, 0.25, 0.8337], ["Al", "4a", 0, 0, 0], ["Al", "8h", 0, 0.0042, 0.6678]], "relaxed_in": "r²SCAN", "before_relaxation": {"source": "a calculated one from the Alexandria database", "space_group": "Imma", "cell": {"a": 4.322, "b": 8.246, "c": 12.909}, "sites": [["Sc", "4e", 0, 0.25, 0.1663], ["Sc", "4e", 0, 0.25, 0.5006], ["Hf", "4e", 0, 0.25, 0.8328], ["Al", "4a", 0, 0, 0], ["Al", "8h", 0, 0.0026, 0.6675]]}}, "values": {"formation_energy_eV_per_atom": -0.431, "energy_above_hull_meV_per_atom": 46, "cohesive_energy_eV_per_atom": 4.63, "band_gap_eV": 0.0, "states_at_fermi_level_per_eV_per_atom": 0.66, "unenhanced_sommerfeld_coefficient_mJ_per_K2_per_mol_of_atoms": 1.55, "density_g_per_cm3": 5.08, "volume_Å3_per_atom": 19.03, "magnetic_order": "ferromagnetic", "kind_of_order_is_decided_in_this_method": false, "net_moment_μB_per_formula_unit": 0.79, "formation_energy_with_spin_orbit_eV_per_atom": -0.431, "band_gap_with_spin_orbit_eV": 0.0, "states_at_fermi_level_with_spin_orbit_per_eV_per_atom": 0.66, "dimensions_of_bonding": 3, "is_polar": false, "nearest_neighbours_Å": {"Hf–Al": 2.95, "Sc–Al": 2.98}, "neighbours": {"Sc1": "8 Al (2 at 2.99, 2 at 3.00 and 4 at 3.01 Å) and 4 Sc (2 at 3.01 and 2 at 3.02 Å) [cuboctahedron]", "Sc2": "8 Al (2 at 2.98, 4 at 2.99 and 2 at 3.01 Å), 2 Sc at 3.01 Å and 2 Hf at 3.03 Å [cuboctahedron]", "Hf": "8 Al (2 at 2.95, 4 at 2.96 and 2 at 2.98 Å), 2 Hf at 3.03 Å and 2 Sc at 3.03 Å [cuboctahedron]", "Al1": "2 Hf at 2.98 Å, 6 Sc at 2.99 Å and 4 Al at 3.03 Å [cuboctahedron]", "Al2": "3 Hf (1 at 2.95 and 2 at 2.96 Å), 5 Sc (1 at 2.98, 1 at 3.00 and 3 at 3.01 Å) and 4 Al (2 at 3.00 and 2 at 3.03 Å) [cuboctahedron]"}, "lowest_mixture_of_other_formulas": [{"formula": "ScAl", "space_group": "Pbam", "share_of_atoms": 0.667, "formation_energy_eV_per_atom": -0.479, "structure_is_from": "OQMD"}, {"formula": "Hf6Al7", "space_group": "R-3m", "share_of_atoms": 0.217, "formation_energy_eV_per_atom": -0.489, "structure_is_from": "Alexandria"}, {"formula": "Hf4Al3", "space_group": "P6/mmm", "share_of_atoms": 0.117, "formation_energy_eV_per_atom": -0.446, "structure_is_from": "the Materials Project"}], "energy_above_that_mixture_meV_per_atom": 46}, "notes_on_the_results": {"notes": ["The magnetic order is undecided, since the lowest states are too close to rank with confidence. DFT often gives a metal weak moments that the real one lacks, so this one's may not be real."]}, "run_times": {"relaxation_and_ground_state": ["The learned potential PET-MAD, first guess at the structure, which DFT may not use (12 atoms): 12 s on 4 vCPUs (AMD EPYC).", "r²SCAN single point, 2 runs (12 atoms): 10 s (189 k-points, light settings) and 19 s (48 k-points, spin-polarised) on 4 vCPUs (AMD EPYC).", "r²SCAN single point, 26 runs (spin-polarised): from 8 s (12 atoms, 189 k-points, light settings) to 2.0 min (24 atoms, 144 k-points, light settings) on 16 vCPUs (AMD EPYC), summing to 15 min.", "r²SCAN relaxation, 2 runs (spin-polarised): 19 s (12 atoms, 189 k-points, 5 steps) and 82 s (24 atoms, 288 k-points, 4 steps) on 16 vCPUs (AMD EPYC).", "r²SCAN single point with band energies (12 atoms, 576 k-points, bands at 220 k-points, spin-polarised): 34 s on 16 vCPUs (AMD EPYC).", "r²SCAN single point with density of states (12 atoms, 128 k-points, 1,024-point k-mesh for the density of states, spin-polarised): 22 s on 16 vCPUs (AMD EPYC).", "r²SCAN+SOC single point with density of states (12 atoms, 128 k-points, 1,024-point k-mesh for the density of states): 66 s on 16 vCPUs (AMD EPYC).", "Together these used 5.1 vCPU-hours."]}}